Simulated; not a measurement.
{"formula": "MgV2O4", "space_group": "I4_1/a", "property": "a calculation that gave no result", "of": {"calculation": "a search for hops in a learned potential", "settings": {"ion": "O", "by": "interstitial"}}, "method": {"name": "a search for hops in a learned potential, for the crystal as relaxed in r²SCAN+U (U = 1 eV on V)", "program": "UPET 0.3.1, and the DFT code"}, "notes": ["The remaining notes are on the crystal's structure and ground state.", "In our tests on oxides, the gap in r²SCAN with a U missed measured ones by 0.5 eV on average, and was about as often too wide as too narrow.", "r²SCAN+U can choose the wrong magnetic order, or give one to a crystal that really has none.", "With a U, an order of the d orbitals can distort a crystal far more than it really does."], "structure": {"origin_choice": 2, "cell": {"a": 5.991, "c": 8.342}, "sites": [["Mg", "4a", 0, 0.25, 0.125], ["V", "8d", 0, 0, 0.5], ["O", "16f", 0.0083, 0.0189, 0.7396]], "relaxed_in": "r²SCAN+U (U = 1 eV on V)", "starting_structure": "a measured one from the Crystallography Open Database"}, "ground_state": {"method": "r²SCAN+U", "program": "dft", "energy_above_hull_meV_per_atom": 0, "magnetic_order": "antiferromagnetic"}, "notes_on_the_results": {"notes": ["No barrier is given for interstitial O, since the search in the learned potential failed to reach the saddle of a hop that may decide the barrier. So DFT had no sound path to calculate. The search ran in the learned potential PET-OMat, in a supercell of 56 atoms that repeats every 8.5 Å, with the crystal's lattice held. The interstitial and its saddles were then relaxed again in a cell of 280 atoms (15.8 Å), whose energies are given. The potential has no notion of charge. The interstitial can rest in several forms. Form A is a pair of O atoms 2.20 Å apart that share one O site. Form B, which is as low, is a pair of O atoms 2.20 Å apart that share one O site. Form C, which is 0.01 eV lower, is a pair of O atoms 2.24 Å apart that share one O site. Form D, which is as low, is a pair of O atoms 2.24 Å apart that share one O site. Form E, which is as low, is a pair of O atoms 2.19 Å apart that share one O site. Energies are counted from the interstitial's lowest form. The interstitial's lowest hops are one from form B to form E, of 1.58 Å along ⟨111⟩, with its saddle at 0.24 eV; one from form C to form A, of 1.88 Å, at 0.26 eV; one from form D to form B, of 1.88 Å, at 0.26 eV; one from form D to form E, of 1.97 Å along ⟨111⟩, at 0.26 eV; one from form E to form E, in which 3 atoms move together, by 2.22, 1.25 and 1.25 Å, at 0.34 eV (0.67 in the smaller cell). Of 64 candidate hops, 35 were followed to a saddle, and 12 of those proved to be several hops in a row. The search dropped 14 of the 64 beforehand, for lying over about 5 eV halfway or for sliding to another resting place. As the potential relaxes them, without DFT, the hops that it followed to a saddle cross the crystal along c at 0.34 eV, which fails a check and may be far off. That figure doesn't count as a value. Halfway along, and roughly relaxed by the potential in the smaller cell, one hop whose saddle wasn't reached lies at 0.52 eV. The search broke down there, so that is no result. Its band had its highest image at 0.56 eV when given up, which is no result either. Every barrier, place, length and energy here, but the perfect crystal's, comes from structures that the learned potential relaxed and DFT didn't. Fixed settings of the search for hops, unless a run says otherwise: BFGS relaxes the defect's forms to 0.015 eV/Å or for 150 steps, whichever comes first. Each hop is first relaxed halfway along, in up to 5 of the roomiest ways past the atoms in between. Only hops that may bear on a barrier, and a few more, get a band, by one of those ways. Another way gets one only if its middle lies below that band's top, so a lower way can be missed. A band starts with 5 to 9 images between its ends, and has springs of 1 eV/Å² and the improved tangent. FIRE moves it to 0.3 eV/Å or for 25 steps, and then, with its top image climbing and looser limits for the others, to 0.04 eV/Å or for 80 steps. A band that passes a resting place is split there. A top image that hasn't settled is then moved on its own, by BFGS. A hop is given up if its ends relax to other places, if over 0.12 eV/Å is left on its top image, or if an atom jumps over 2.2 Å between images. In a larger cell BFGS relaxes each form and saddle to 0.01 eV/Å or for 110 steps, with a saddle kept from moving along its unstable mode, or along its band if none is found. It counts as lost there if its fastest atom's distance to one of its 4 nearest neighbours changes by over 0.3 Å. Any band still running 120 minutes into the search is stopped, and so is any relaxation at 180 minutes. Fixed settings of the denser bands in PET-OMat: up to 12 hops that still have no saddle, and may decide the easiest path or the barrier that was asked for, get such bands from two starts, and keep the lower. Those have 7 to 35 images between their ends, whatever number the run has set, and springs of 5 eV/Å². FIRE moves them whole for up to 250 steps, and only then do their top images climb, by BFGS. They are given up 220 minutes into the search, and in this potential the search's other two limits on time are 180 minutes longer than usual. Within one search, any second potential only recalculates the energies, with no atom moved, and its figures aren't given here.", "The remaining notes are on the crystal's structure and ground state.", "The crystal's relaxation began in space group Fd-3m with 14 atoms in the primitive cell, and didn't keep that symmetry."]}, "run_times": {"this_calculation": ["The learned potential PET-OMat, relaxations and nudged elastic bands for an interstitial's hops, then single points of the smaller cell in MACE-MPA-0 (57 atoms, at least 35 paths, minima and saddles relaxed again with 281 atoms): 4.0 h on 16 vCPUs (AMD EPYC)."]}}